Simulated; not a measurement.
{"formula": "Ba3CaP2Cl2", "space_group": "Cm", "property": "effective masses", "method": {"name": "r²SCAN+rVV10 without spin–orbit coupling or phonons, as the bare bands' conductivity masses, averaged over each edge's carriers at 300 K", "program": "The DFT code and BoltzTraP2 26.3.1", "known_error": "We have no test on bands as narrow as its holes', whose masses depend strongly on the functional, and whose real carriers often hop as small polarons, while in our tests the electrons' masses of 12 semiconductors were 8% off HSE06's."}, "notes": ["A carrier's mass is the harmonic mean over directions.", "The distance to the next band is the least at one k-point, among the states within 0.1 eV of the edge.", "Coordinates of k are in the reciprocal axes of the conventional cell.", "The remaining notes are on the crystal's structure and ground state.", "The gap in r²SCAN+rVV10 is typically 20 to 30% too narrow, by our tests."], "values": {"electron_mass_mₑ": 0.5, "electron_masses_by_direction_mₑ": {"at 20° from the normal to the ab plane": 0.57, "across that direction": 0.47}, "electron_density_of_states_mass_mₑ": 0.98, "effective_density_of_conduction_states_at_300_K_per_cm3": 2.4e+19, "conduction_bottom_at": "zone-boundary point k = (1, 0, 0)", "distance_to_the_next_conduction_band_eV": 0.57, "hole_mass_mₑ": 6.2, "hole_masses_by_direction_mₑ": {"along b": 4.2, "along c": 5.0, "normal to the bc plane": 24}, "hole_density_of_states_mass_mₑ": 14, "effective_density_of_valence_states_at_300_K_per_cm3": 1.3e+21, "valence_top_at": "Γ", "distance_to_the_next_valence_band_eV": 0.02}, "structure": {"cell": {"a": 14.813, "b": 4.525, "c": 7.845, "beta": 100.26}, "sites": [["Ba", "2a", 0, 0, 0], ["Ba", "2a", 0.2362, 0, 0.7437], ["Ba", "2a", 0.5067, 0, 0.4953], ["Ca", "2a", 0.7155, 0, 0.233], ["P", "2a", 0.1254, 0, 0.3619], ["P", "2a", 0.6191, 0, 0.8784], ["Cl", "2a", 0.3574, 0, 0.1351], ["Cl", "2a", 0.8637, 0, 0.5932]], "relaxed_in": "r²SCAN+rVV10", "starting_structure": "a calculated one, made by putting other elements into a structure from the Materials Project or the Crystallography Open Database and relaxing it with the learned potential PET-OMat"}, "ground_state": {"method": "r²SCAN+rVV10", "program": "dft", "energy_above_hull_meV_per_atom": 31, "magnetic_order": "none"}, "run_times": {"this_property": ["r²SCAN+rVV10 single point with band energies, 5 runs (8 atoms, 36 k-points): from 9 s (bands at 64 k-points) to 23 s (bands at 320 k-points) on 16 vCPUs (Intel Xeon), summing to 79 s.", "r²SCAN+rVV10 single point with band energies (8 atoms, 36 k-points, bands at 1 k-point): 14 s on 4 vCPUs (Intel Xeon).", "BoltzTraP2, band interpolation and Boltzmann transport (8 atoms, 6 bands, 560 irreducible k-points): 7 s on 4 vCPUs (AMD EPYC).", "Together these used 22 vCPU-minutes."]}}